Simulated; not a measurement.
{"series": "Capture at the (+1/0) level of B on a group-IV site, in several hosts", "what_changes": "the host", "about": "These values are gathered from the members' own records, and the series may have further members that aren't given here. A pair of members is compared in the methods that have both. The methods disagree on it if two put it in opposite orders, each by more than any stated margin, and it's otherwise too close to tell if one is within that margin. Signs are counted likewise. A percentage is null where the mean size is within the margin. Agreement between methods doesn't show that they're right.", "quantities": [{"quantity": "the level above the valence band, in eV", "methods_and_checks": ["DFT, in supercells of 120 to 224 sites, with the screened hybrid HSE06, r²SCAN with 1/ε∞ of exact exchange (DD-r²SCAN), the middle-range hybrid HISS and plain r²SCAN. Each has its own band edges and its own curves, along the line between the two charges' minima. A small v is a vacancy. HSE06's levels passed their lab check, missing 55 measured ones, mostly in Si, Ge and GaN, by 0.13 eV on average (10% of the gap), while HISS's and r²SCAN's failed it. HSE06's differences within a host missed by 0.14 eV, nearly their own mean size, its only three in oxides were about 0.4 eV too shallow, and no gate oxide or silicon nitride was checked."], "members": [{"member": "B_C in 3C-SiC", "note": "It's outside the gap in r²SCAN.", "HSE06": 0.17, "DD-r²SCAN": 0.3, "HISS": 0.33, "r²SCAN": -0.01}, {"member": "B_C in 4H-SiC", "note": "It lies on the quasi-cubic site of C. Its own record has further notes. It's outside the gap in r²SCAN.", "HSE06": 0.1, "DD-r²SCAN": 0.23, "HISS": 0.25, "r²SCAN": -0.09}], "agreement": {"margin": 0.03, "all methods": {"on_each_member's_sign": {"agree": 0, "disagree": 1, "too_close_to_tell": 1}, "on_each_pair's_order": {"agree": 1, "disagree": 0}}, "DD-r²SCAN against HSE06": {"on_each_member's_sign": {"agree": 2, "disagree": 0}, "on_each_pair's_order": {"agree": 1, "disagree": 0}, "mean_difference": 0.13, "mean_absolute_difference_as_percent_of_the_mean_size": 96.3, "mean_absolute_difference_in_changes_between_members_as_percent_of_their_mean_size": 0.0}, "HISS against HSE06": {"on_each_member's_sign": {"agree": 2, "disagree": 0}, "on_each_pair's_order": {"agree": 1, "disagree": 0}, "mean_difference": 0.155, "mean_absolute_difference_as_percent_of_the_mean_size": 114.8, "mean_absolute_difference_in_changes_between_members_as_percent_of_their_mean_size": 14.3}, "r²SCAN against HSE06": {"on_each_member's_sign": {"agree": 0, "disagree": 1, "too_close_to_tell": 1}, "on_each_pair's_order": {"agree": 1, "disagree": 0}, "mean_difference": -0.185, "mean_absolute_difference_as_percent_of_the_mean_size": 137.0, "mean_absolute_difference_in_changes_between_members_as_percent_of_their_mean_size": 14.3}}}, {"quantity": "the mean of the two charges' relaxation energies, in eV", "methods_and_checks": ["DFT, in supercells of 120 to 224 sites, with the screened hybrid HSE06, r²SCAN with 1/ε∞ of exact exchange (DD-r²SCAN), the middle-range hybrid HISS and plain r²SCAN. Each has its own band edges and its own curves, along the line between the two charges' minima. A small v is a vacancy. These missed their lab check: 20 in HSE06, mostly in GaN, were too large by 0.17 eV on average (53% of their mean), as an offset and not a factor, though changes within a host were good to 28%."], "members": [{"member": "B_C in 3C-SiC", "note": "HSE06's and r²SCAN's rest on an extended curve.", "HSE06": 0.34, "DD-r²SCAN": 0.35, "HISS": 0.45, "r²SCAN": 0.18}, {"member": "B_C in 4H-SiC", "note": "It lies on the quasi-cubic site of C. Its own record has further notes.", "HSE06": 0.33, "DD-r²SCAN": 0.33, "HISS": 0.44, "r²SCAN": 0.2}], "agreement": {"margin": 0.03, "all methods": {"on_each_member's_sign": {"agree": 2, "disagree": 0}, "on_each_pair's_order": {"agree": 0, "disagree": 0, "too_close_to_tell": 1}}, "DD-r²SCAN against HSE06": {"on_each_member's_sign": {"agree": 2, "disagree": 0}, "on_each_pair's_order": {"agree": 0, "disagree": 0, "too_close_to_tell": 1}, "mean_difference": 0.005, "mean_absolute_difference_as_percent_of_the_mean_size": 1.5, "mean_absolute_difference_in_changes_between_members_as_percent_of_their_mean_size": null}, "HISS against HSE06": {"on_each_member's_sign": {"agree": 2, "disagree": 0}, "on_each_pair's_order": {"agree": 0, "disagree": 0, "too_close_to_tell": 1}, "mean_difference": 0.11, "mean_absolute_difference_as_percent_of_the_mean_size": 32.8, "mean_absolute_difference_in_changes_between_members_as_percent_of_their_mean_size": null}, "r²SCAN against HSE06": {"on_each_member's_sign": {"agree": 2, "disagree": 0}, "on_each_pair's_order": {"agree": 0, "disagree": 0, "too_close_to_tell": 1}, "mean_difference": -0.145, "mean_absolute_difference_as_percent_of_the_mean_size": 43.3, "mean_absolute_difference_in_changes_between_members_as_percent_of_their_mean_size": null}}}, {"quantity": "the classical barrier to capturing a hole, in eV, where the level is in the gap and the curves give one under 2.5", "methods_and_checks": ["DFT, in supercells of 120 to 224 sites, with the screened hybrid HSE06, r²SCAN with 1/ε∞ of exact exchange (DD-r²SCAN), the middle-range hybrid HISS and plain r²SCAN. Each has its own band edges and its own curves, along the line between the two charges' minima. A small v is a vacancy. These missed their lab check: half of 16 in HSE06 were 0.12 to 2.3 eV where the measured activation energy is under 0.09, so a high one doesn't show that the real capture is slow."], "members": [{"member": "B_C in 3C-SiC", "note": "HSE06's rests on an extended curve.", "HSE06": 0.02, "DD-r²SCAN": 0.0, "HISS": 0.0}, {"member": "B_C in 4H-SiC", "note": "It lies on the quasi-cubic site of C. Its own record has further notes.", "HSE06": 0.04, "DD-r²SCAN": 0.0, "HISS": 0.02}], "agreement": {"margin": 0.03, "all methods": {"on_each_member's_sign": {"agree": 0, "disagree": 0, "too_close_to_tell": 2}, "on_each_pair's_order": {"agree": 0, "disagree": 0, "too_close_to_tell": 1}}, "DD-r²SCAN against HSE06": {"on_each_member's_sign": {"agree": 0, "disagree": 0, "too_close_to_tell": 2}, "on_each_pair's_order": {"agree": 0, "disagree": 0, "too_close_to_tell": 1}, "mean_difference": -0.03, "mean_absolute_difference_as_percent_of_the_mean_size": null, "mean_absolute_difference_in_changes_between_members_as_percent_of_their_mean_size": null}, "HISS against HSE06": {"on_each_member's_sign": {"agree": 0, "disagree": 0, "too_close_to_tell": 2}, "on_each_pair's_order": {"agree": 0, "disagree": 0, "too_close_to_tell": 1}, "mean_difference": -0.02, "mean_absolute_difference_as_percent_of_the_mean_size": null, "mean_absolute_difference_in_changes_between_members_as_percent_of_their_mean_size": null}}}]}